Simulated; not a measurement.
{"formula": "ZnV2O6", "space_group": "C2/m", "property": "relaxed structure and formation energy", "method": {"name": "r²SCAN", "program": "dft", "known_error": "On oxides and halides in our tests, it missed measured formation enthalpies by 0.07 eV per atom and volumes by 1% on average. Its competing phases and elements may have used any of our builds. Put on one zero, their energies agreed within 0.13 meV per atom in nine of ten, but about one magnetic run in fifty ended in another state."}, "notes": ["The hull is built from a list of measured and predicted phases of these elements, in the same method. Most of those were relaxed by a learned potential and then loosely by DFT, which in a few left the potential's cell as it was.", "In our tests the cohesive energies of 22 transition metals missed by 0.4 eV per atom on average, and a compound carries its elements' errors in proportion.", "A label such as O1 counts that element's sites, in the structure's order.", "The formation energy is relative to hcp Zn, bcc V and O₂ molecules.", "Our list of phases has no other structure of this formula, so none was compared.", "The relaxed crystal is itself among the listed phases, one from the Materials Project.", "In our tests on thirteen oxides of pentavalent V, the gap in r²SCAN was from 13% narrower than the measured one to 30% wider, and more often wider."], "structure": {"cell": {"a": 9.264, "b": 3.478, "c": 6.633, "beta": 110.33}, "sites": [["Zn", "2a", 0, 0, 0], ["V", "4i", 0.1959, 0, 0.6607], ["O", "4i", 0.0379, 0, 0.7276], ["O", "4i", 0.3058, 0, 0.4324], ["O", "4i", 0.3458, 0, 0.8887]], "relaxed_in": "r²SCAN", "before_relaxation": {"source": "a calculated one from the Alexandria database", "space_group": "C2/m", "cell": {"a": 9.736, "b": 3.621, "c": 6.901, "beta": 101.89}, "sites": [["Zn", "2a", 0, 0, 0], ["V", "4i", 0.232, 0, 0.6824], ["O", "4i", 0.0792, 0, 0.7611], ["O", "4i", 0.2611, 0, 0.3983], ["O", "4i", 0.3677, 0, 0.8808]]}}, "values": {"formation_energy_eV_per_atom": -2.33, "energy_above_hull_meV_per_atom": 5, "cohesive_energy_eV_per_atom": 5.43, "band_gap_eV": 2.62, "gap_is_direct": false, "least_direct_gap_eV": 2.65, "density_g_per_cm3": 4.36, "volume_Å3_per_atom": 11.13, "magnetic_order": "none", "dimensions_of_bonding": 3, "is_polar": false, "nearest_neighbours_Å": {"V–O": 1.66, "Zn–O": 1.96}, "neighbours": {"Zn": "6 O (2 at 1.96 and 4 at 2.21 Å, the nearest two 180° apart) [ZnO₆ octahedron, uneven bonds, angles 76 to 104°]", "V": "5 O (4 at 1.66 to 1.84 and 1 at 2.10 Å) [distorted VO₅ square pyramid; 1 more O at 2.73 Å]", "O1": "1 V at 1.67 Å and 1 Zn at 1.96 Å (V–O–Zn 134°)", "O2": "3 V (2 at 1.84 and 1 at 2.10 Å, the nearest two 141° apart)", "O3": "1 V at 1.66 Å and 2 Zn at 2.21 Å"}, "shortest_distances_of_other_pairs_Å": {"V–V": 3.17, "Zn–V": 3.35, "Zn–Zn": 3.48}, "lowest_mixture_of_other_formulas": [{"formula": "Zn2V2O7", "space_group": "C2/c", "share_of_atoms": 0.611, "formation_energy_eV_per_atom": -2.244, "structure_is_from": "the Materials Project"}, {"formula": "V2O5", "space_group": "P4/n", "share_of_atoms": 0.389, "formation_energy_eV_per_atom": -2.478, "structure_is_from": "our own calculations"}], "energy_above_that_mixture_meV_per_atom": 5}, "measured": ["Measured at an unlisted temperature, in space group C2: a = 9.242 Å, b = 3.526 Å, c = 6.574 Å and β = 111.55° (Comptes Rendus Hebdomadaires des Seances de l'Academie des Sciences, Serie C, Sciences Chimiques 267, 227, 1968; COD 1534159). The relaxed volume is 0.6% larger. The relaxed crystal is more symmetric than the measured one: its cell's shape differs by strains of up to 2.0%, and its atoms are displaced by up to 0.10 Å.", "The measured optical gap is 2.09 eV, from a Tauc plot for an indirect gap, at an unstated temperature, by diffuse reflectance, on a powder, for the crystal whose published structure has space group C2 (Lakshminarasimhan et al., Journal of Solid State Chemistry, 2022).", "The measured static permittivity is 14.6, by microwave dielectric measurement, on a sintered ceramic, for the crystal whose published structure has space group C2 (Lin et al., Journal of the European Ceramic Society, 2024).", "Measured on ZnV2O6 (C2): density 4.38 g/cm³ (single crystal, X-ray density).", "Measured on ZnV2O6 (C2): density 4350 kg/m³.", "Measured on ZnV2O6 (C2): density 4350 kg/m³, or 4.35 g/cm³.", "Measured: smallest direct gap 2.6 eV (powder, diffuse reflectance).", "Measured on V2ZnO6 (C2): volume 11.07 Å³/atom (diffraction)."], "notes_on_the_results": {"notes": ["DFT reaches this structure both by itself and after a learned potential has taken the relaxation's first steps. No distortion of lower symmetry was looked for, except any that an order of spins or orbitals brings, so the crystal may be unstable against one.", "Through its 6 O, Zn shares edges with 2 Zn, and corners with 6 V. Through its 5 O, V shares edges with 2 V, and corners with 3 Zn and 2 V (V–O–V 141°).", "The V₂O₅ in the mixture lies 12 meV per atom below a measured form, which is in space group Pmmn (COD 2020756).", "No moments survive from a start with parallel spins.", "The band gap is indirect, from the zone-boundary point k = (0.5, 0.5, −0.5) to a point near k = (0.53, 0.38, −0.52). At their nearest, the two edges' k-points lie 0.21 Å⁻¹ apart. The least direct gap lies at a point near k = (0.5, 0.41, −0.55). Here k is in the reciprocal axes of the conventional cell."]}, "run_times": {"relaxation_and_ground_state": ["The learned potential PET-OMat, first guess at the structure, which DFT may not use (9 atoms): 12 s on 4 vCPUs (AMD EPYC).", "r²SCAN single point, 3 runs (9 atoms): from 10 s (100 k-points, spin-polarised) to 11 s (80 k-points, spin-polarised) on 4 vCPUs (AMD EPYC), summing to 31 s.", "r²SCAN relaxation, 4 runs (9 atoms): from 7 s (72 k-points, 2 steps) to 20 s (60 k-points, 13 steps) on 4 vCPUs (AMD EPYC), summing to 55 s.", "r²SCAN single point with band energies, 3 runs (9 atoms, 108 k-points): from 7 s (bands at 30 k-points) to 15 s (bands at 166 k-points) on 4 vCPUs (AMD EPYC), summing to 31 s.", "Together these used 8.6 vCPU-minutes."]}}